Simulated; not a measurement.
{"formula": "Y4Pd3Al", "space_group": "Pmm2", "property": "Bader charges", "method": {"name": "r²SCAN, with Bader's analysis of the density", "program": "our DFT code", "known_error": "In our tests on over 100 crystals, our DFT code's and VASP's mean charges of an element differed by 0.01 e in the median, and by about 0.3 e at most, in perchlorates, where our DFT code's match a calculation with all the electrons."}, "notes": ["Sites are numbered by element in the order of the structure's list, and are given only where an element's atoms differ by 0.05 e or more.", "A Bader charge is not an oxidation state: in a salt it's usually smaller, and in an alloy it also counts how the atoms share the space.", "Our own script averages the atoms' charges, and gives any maximum of the density on a bond between two like atoms of a non-metal or metalloid to those atoms.", "Electrons between the atoms, as in an electride, count as an atom's unless the density has a maximum there."], "structure": {"cell": {"a": 3.796, "b": 4.49, "c": 10.798}, "sites": [["Y", "1a", 0, 0, 0], ["Y", "1b", 0, 0.5, 0.2936], ["Y", "1c", 0.5, 0, 0.5091], ["Y", "1d", 0.5, 0.5, 0.7773], ["Pd", "1a", 0, 0, 0.7251], ["Pd", "1b", 0, 0.5, 0.5605], ["Pd", "1c", 0.5, 0, 0.2194], ["Al", "1d", 0.5, 0.5, 0.0721]], "relaxed_in": "r²SCAN", "starting_structure": "a calculated one from the Alexandria database"}, "values": {"mean_charges_e": {"Y": 1.6, "Pd": -1.8, "Al": -0.97}, "charges_of_unlike_sites_e": {"Y1": 1.51, "Y2": 1.61, "Y3": 1.64, "Y4": 1.63, "Pd1": -1.66, "Pd2": -1.67, "Pd3": -2.08}, "mean_basin_volumes_Å3": {"Y": 17.0, "Pd": 29.7, "Al": 27.0}}, "ground_state": {"method": "r²SCAN", "program": "our DFT code", "energy_above_hull_meV_per_atom": 25, "magnetic_order": "none"}, "run_times": {"this_property": ["Our DFT code, r²SCAN single point with Bader charges (8 atoms, 480 k-points): 41 s on 4 vCPUs (AMD EPYC)."]}}